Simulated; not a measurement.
{"formula": "Co3Zn5", "space_group": "Cmmm", "property": "relaxed structure and formation energy", "method": {"name": "r²SCAN", "program": "dft", "known_error": "On magnetic metals in our tests, it missed measured formation enthalpies by 0.08 eV per atom and volumes by 2% on average. Its competing phases and elements may have used any of our builds. Put on one zero, their energies agreed within 0.13 meV per atom in nine of ten, but about one magnetic run in fifty ended in another state."}, "notes": ["A learned potential took the relaxation's first steps, and DFT finished it. No distortion of lower symmetry was looked for, except any that an order of spins or orbitals brings, so the crystal may be unstable against one.", "The hull is built from a list of measured and predicted phases of these elements, in the same method. Most of those were relaxed by a learned potential and then loosely by DFT, which in a few left the potential's cell as it was.", "In our tests the cohesive energies of 22 transition metals missed by 0.4 eV per atom on average, and a compound carries its elements' errors in proportion.", "The states at the Fermi level are averaged over about 0.1 eV.", "A label such as Co1 counts that element's sites, in the structure's order.", "The formation energy is relative to ferromagnetic fcc Co (lower in r²SCAN than its usual form) and hcp Zn.", "Our list of phases has no other structure of this formula, so none was compared.", "r²SCAN puts the magnetic metals Cr, Fe and Co too low in energy beside many of their compounds, so one that has been made can seem unstable, most of all where that element is among its competing phases. In our tests, the formation energies of CoSb, Co₂P, Zr₂Co, HfCo₂, FeGe, FeSi and Cr₃Si lay about 0.1 to 0.2 eV per atom above measured ones, but those of Pt's alloys with Cr or Fe (CrPt₃, FePt, FePt₃ and Fe₃Pt) lay about as far below.", "r²SCAN can give a metal moments that are too large, or that the real one lacks, and can choose the wrong order."], "values": {"formation_energy_eV_per_atom": -0.004, "energy_above_hull_meV_per_atom": 65, "cohesive_energy_eV_per_atom": 2.7, "band_gap_eV": 0.0, "states_at_fermi_level_per_eV_per_atom": 0.29, "unenhanced_sommerfeld_coefficient_mJ_per_K2_per_mol_of_atoms": 0.69, "density_g_per_cm3": 8.37, "volume_Å3_per_atom": 12.49, "magnetic_order": "ferromagnetic", "kind_of_order_is_decided_in_this_method": true, "net_moment_μB_per_formula_unit": 4.57, "dimensions_of_bonding": 3, "is_polar": false, "nearest_neighbours_Å": {"Co–Zn": 2.54}, "neighbours": {"Co1": "8 Zn (4 at 2.54 and 4 at 2.60 Å) and 4 Co at 2.64 Å [cuboctahedron]", "Co2": "10 Zn (2 at 2.56, 6 at 2.60 and 2 at 2.64 Å) and 2 Co at 2.64 Å [cuboctahedron]", "Zn1": "4 Co at 2.60 Å and 8 Zn (4 at 2.60 and 4 at 2.66 Å) [cuboctahedron]", "Zn2": "6 Co at 2.60 Å and 6 Zn (2 at 2.60 and 4 at 2.62 Å) [cuboctahedron]", "Zn3": "6 Co (2 at 2.54, 2 at 2.56 and 2 at 2.64 Å) and 6 Zn (4 at 2.62 and 2 at 2.66 Å) [cuboctahedron]"}, "lowest_mixture_of_other_formulas": [{"formula": "Co2Zn3", "space_group": "P4_132", "share_of_atoms": 0.898, "formation_energy_eV_per_atom": -0.069, "structure_is_from": "our own calculations"}, {"formula": "Co2Zn11", "space_group": "I-43m", "share_of_atoms": 0.102, "formation_energy_eV_per_atom": -0.065, "structure_is_from": "the Materials Project"}], "energy_above_that_mixture_meV_per_atom": 65}, "structure": {"cell": {"a": 7.292, "b": 7.396, "c": 3.704}, "sites": [["Co", "2a", 0, 0, 0], ["Co", "4j", 0, 0.2541, 0.5], ["Zn", "2b", 0.5, 0, 0], ["Zn", "4e", 0.25, 0.25, 0], ["Zn", "4h", 0.2384, 0, 0.5]], "relaxed_in": "r²SCAN", "before_relaxation": {"source": "a calculated one from the Alexandria database", "space_group": "Cmmm", "cell": {"a": 7.144, "b": 7.387, "c": 3.78}, "sites": [["Co", "2a", 0, 0, 0], ["Co", "4j", 0, 0.2608, 0.5], ["Zn", "2b", 0.5, 0, 0], ["Zn", "4e", 0.25, 0.25, 0], ["Zn", "4h", 0.2319, 0, 0.5]]}}, "notes_on_the_results": {"notes": ["The relaxed crystal is itself among the listed phases, one from Alexandria."]}, "run_times": {"relaxation_and_ground_state": ["The learned potential PET-OMat, first guess at the structure, which DFT may not use (8 atoms): 8 s on 4 vCPUs (Intel Xeon).", "r²SCAN single point, 19 runs: from 6 s (8 atoms, 448 k-points, light settings) to 5.4 min (16 atoms, 500 k-points, spin-polarised) on 4 vCPUs, summing to 20 min.", "r²SCAN single point, 4 runs (16 atoms, spin-polarised, light settings): from 9 s (224 k-points) to 28 s (216 k-points) on 16 vCPUs (AMD EPYC), summing to 58 s.", "r²SCAN relaxation (8 atoms, 360 k-points, spin-polarised, 9 steps): 3.6 min on 4 vCPUs (AMD EPYC 7571).", "r²SCAN relaxation (8 atoms, 900 k-points, spin-polarised, 5 steps): 27 s on 16 vCPUs (AMD EPYC).", "r²SCAN relaxation, 3 runs (spin-polarised): from 5 s (16 atoms, 192 k-points, 9 steps) to 6 s (32 atoms, 224 k-points, 6 steps) on one H100 GPU, summing to 16 s.", "r²SCAN single point with band energies (8 atoms, 896 k-points, bands at 347 k-points, spin-polarised): 4 s on one H100 GPU.", "Together these used 2.0 vCPU-hours and 20 s of an H100."]}}